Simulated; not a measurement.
{"formula": "Sc2AgAl2", "space_group": "C2/m", "property": "electric field gradients and quadrupole couplings", "method": {"name": "r²SCAN", "program": "dft", "known_error": "In our tests on 74 crystals, 83 quadrupole couplings of various elements lay typically 10% from the measured ones, and within 25% four times in five, though small ones can be far off."}, "notes": ["The gradients are for atoms at rest. Vzz is the tensor's principal value of largest size. A coupling is the size of eQVzz/h, for the isotope's tabulated quadrupole moment Q (Stone, IAEA, INDC(NDS)-0833, 2021). A site's number counts its element's sites in the structure's order."], "caution": "Some of these results are doubtful; see the notes after them.", "values": {"sites": {"Sc1": {"Vzz_1e21_V_per_m2": -2.49, "asymmetry": 0.65, "isotope": "45Sc", "quadrupole_coupling_size_MHz": 13.2, "highest_NQR_line_MHz": 2.71}, "Sc2": {"Vzz_1e21_V_per_m2": -1.27, "asymmetry": 0.93, "isotope": "45Sc", "quadrupole_coupling_size_MHz": 6.77, "highest_NQR_line_MHz": 1.31}, "Ag": {"Vzz_1e21_V_per_m2": 10.9, "asymmetry": 0.09}, "Al1": {"Vzz_1e21_V_per_m2": 2.7, "asymmetry": 0.41, "Vzz_axis": "towards a neighbouring Ag", "isotope": "27Al", "quadrupole_coupling_size_MHz": 9.56, "highest_NQR_line_MHz": 2.78}, "Al2": {"Vzz_1e21_V_per_m2": 1.96, "asymmetry": 0.5, "Vzz_axis": "towards a neighbouring Al", "isotope": "27Al", "quadrupole_coupling_size_MHz": 6.93, "highest_NQR_line_MHz": 1.99}}}, "structure": {"cell": {"a": 10.204, "b": 4.467, "c": 9.358, "beta": 112.48}, "sites": [["Sc", "4i", 0.0272, 0, 0.3413], ["Sc", "4i", 0.1658, 0, 0.0838], ["Ag", "4i", 0.2704, 0, 0.6589], ["Al", "4i", 0.3665, 0, 0.4096], ["Al", "4i", 0.4716, 0, 0.1301]], "relaxed_in": "r²SCAN", "starting_structure": "a calculated one from the Alexandria database"}, "ground_state": {"method": "r²SCAN", "program": "dft", "energy_above_hull_meV_per_atom": 60, "magnetic_order": "none"}, "notes_on_the_results": {"notes": ["By Löwdin's projections, Al1's p orbital along the axis of Vzz holds 0.82 electrons, and the two across it 0.97 each on average; Al2's p orbital along the axis of Vzz holds 0.77 electrons, and the two across it 1.01 each on average. These counts move charge from anions to cations, so they compare only between sites with like neighbours, and to about 0.03 electron. In our tests such counts followed large changes of a gradient, but not always those of about 10%.", "At Sc1, Sc2 and Ag, a coarser mesh of k-points may change the gradient by up to a quarter, or by 0.04 × 10²¹ V/m² where it is small.", "Where the asymmetry is near 1, Vzz's sign and axis say little."]}, "run_times": {"this_property": ["r²SCAN single point with electric field gradients, 2 runs (10 atoms): 10 s (980 k-points) and 19 s (2,160 k-points) on 16 vCPUs (AMD EPYC).", "r²SCAN single point (10 atoms, 480 k-points): 18 s on 16 vCPUs (Intel Xeon).", "Together these used 13 vCPU-minutes."]}}